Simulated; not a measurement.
{"formula": "C24H26Cl2N4O12", "space_group": "P2/c", "property": "band gap", "method": {"name": "HSE06, without phonons or spin–orbit coupling, but for the values that name the coupling", "program": "dft", "known_error": "In our tests on 150 semiconductors to which it gave 1 to 4 eV, HSE06 missed the measured gap by 0.3 eV on average, and was up to about 1 eV too narrow in ionic ones."}, "notes": ["Coordinates of k are in the reciprocal axes of the conventional cell."], "structure": {"cell": {"a": 10.129, "b": 6.307, "c": 10.966, "beta": 113.84}, "sites": [["C", "4g", 0.0193, 0.2785, 0.4095], ["C", "4g", 0.0705, 0.3823, 0.8086], ["C", "4g", 0.1138, 0.4604, 0.4081], ["C", "4g", 0.1628, 0.211, 0.823], ["C", "4g", 0.2488, 0.4739, 0.5111], ["C", "4g", 0.2951, 0.2038, 0.9298], ["H", "2a", 0, 0, 0], ["H", "4g", 0.1341, 0.0843, 0.7501], ["H", "4g", 0.2911, 0.3544, 0.5883], ["H", "4g", 0.2965, 0.2663, 0.2731], ["H", "4g", 0.3701, 0.074, 0.9467], ["H", "4g", 0.4154, 0.098, 0.2923], ["H", "4g", 0.4389, 0.3528, 0.0943], ["O", "4g", 0.0819, 0.1381, 0.499], ["O", "4g", 0.1087, 0.2741, 0.1698], ["O", "4g", 0.3959, 0.2302, 0.3296], ["N", "4g", 0.3356, 0.3623, 0.0185], ["Cl", "2f", 0.5, 0.8186, 0.25]], "relaxed_in": "r²SCAN+rVV10", "starting_structure": "a measured one from the Crystallography Open Database"}, "values": {"band_gap_eV": 3.67, "gap_type": "direct", "valence_top_at": "zone-boundary point k = (0.5, 0.5, 0)", "conduction_bottom_at": "zone-boundary point k = (0.5, 0.5, 0)", "least_direct_gap_eV": 3.67, "band_gap_with_spin_orbit_eV": 3.66}, "ground_state": {"method": "r²SCAN+rVV10", "program": "dft", "energy_above_hull_meV_per_atom": 183, "band_gap_eV": 2.79, "magnetic_order": "none"}, "notes_on_the_results": {"notes": ["The gap with spin–orbit coupling is HSE06's, less the 0.01 eV that the coupling takes from the gap in r²SCAN on this structure.", "The remaining notes are on the crystal's structure and ground state.", "Its volume ends 7% smaller and its cell's c ends 6% shorter than in the measured structure from which it began. The calculation leaves out thermal and zero-point expansion."]}, "run_times": {"this_property": ["HSE06 single point with band energies (68 atoms, 18 k-points, bands at 7 k-points): 52 s on 32 vCPUs (AMD EPYC).", "r²SCAN single point, 2 runs (68 atoms): 9 s (18 k-points) and 22 s (60 k-points) on 16 vCPUs (AMD EPYC).", "r²SCAN single point with band energies, 2 runs (68 atoms, 18 k-points): 17 s (bands at 19 k-points) and 27 s (bands at 56 k-points) on 16 vCPUs (AMD EPYC).", "r²SCAN+SOC single point with band energies (68 atoms, 18 k-points, with a search for the band edges over many further k-points): 43 s on 16 vCPUs (AMD EPYC).", "Together these used 59 vCPU-minutes.", "Of these, the runs added for a study of the band edges with spin–orbit coupling (methods run: r²SCAN, r²SCAN+SOC) used 31 vCPU-minutes.", "A calculation may also rest on runs that weren't added for it."]}}